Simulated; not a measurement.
{"formula": "RbKTl2Pb2", "space_group": "P4mm", "property": "band gap", "method": {"name": "HSE06, without phonons or spin–orbit coupling", "program": "dft", "known_error": "In our tests HSE06 closed several narrow gaps, of up to 0.3 eV, and an optical one of 0.75 eV. A zero can also be false where the real crystal has a lower symmetry."}, "values": {"band_gap_eV": 0.0, "band_gap_with_spin_orbit_eV": null}, "structure": {"cell": {"a": 4.997, "c": 9.076}, "sites": [["Rb", "1a", 0, 0, 0], ["K", "1b", 0.5, 0.5, 0.3371], ["Tl", "1a", 0, 0, 0.4278], ["Tl", "1b", 0.5, 0.5, 0.891], ["Pb", "2c", 0.5, 0, 0.6593]], "relaxed_in": "r²SCAN", "starting_structure": "a calculated one from the Open Quantum Materials Database"}, "ground_state": {"method": "r²SCAN", "program": "dft", "energy_above_hull_meV_per_atom": 1, "band_gap_eV": 0.0, "band_gap_with_spin_orbit_eV": 0.0, "magnetic_order": "none"}, "notes_on_the_results": {"notes": ["HSE06 with spin–orbit coupling wasn't run, since so plain a metal would have no gap with it either.", "The remaining notes are on the crystal's structure and ground state.", "Spin–orbit coupling takes the ground state's density of states at the Fermi level from 0.25 to 0.31 per eV per atom."]}, "run_times": {"this_property": ["HSE06 single point with band energies (6 atoms, 64 k-points, bands at 5 k-points): 21 s on 16 vCPUs (Intel Xeon)."]}}